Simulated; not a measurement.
{"formula": "SrPtZnSi2", "space_group": "I-4m2", "property": "optical response and colour of a metal", "method": {"name": "r²SCAN", "program": "dft", "known_error": "In our tests on 21 metals, its reflectance near 633 nm missed the measured one by 4 percentage points in the median, but by 19 to 28 in copper, TiN and AuAl₂, and in an earlier test by 38 in VN."}, "notes": ["The spectrum is that of independent particles, without local fields or spin–orbit coupling. The free electrons' damping isn't calculated, but taken as 0.1 eV. The transitions between bands are smeared by 0.1 eV, and their lifetimes, which would smooth peaks and dips, are left out.", "A reflectance is a flat surface's at normal incidence, and the colour is that of its mirror reflection in daylight. They and ε are means over polarisations. The film is free-standing and has that mean ε, and the sunlight is AM1.5G. The sphere is far smaller than the wavelength, and a value for a range is a mean over photon energy. The dip is the lowest clear local minimum from 390 to 750 nm, and its place is only rough.", "The lowest plasmon is taken as the first energy at which ε₁ rises through zero with an ε₂ under 2, or under 5 if that zero is sharp. The strongest peak of energy loss can lie far higher. Over 8 eV ε₁ often grazes zero, so the plasmon can be many eV wide, and another zero could have counted. Its energy hasn't been tested against measurement."], "structure": {"cell": {"a": 4.221, "c": 10.284}, "sites": [["Sr", "2a", 0, 0, 0], ["Pt", "2c", 0, 0.5, 0.25], ["Zn", "2d", 0, 0.5, 0.75], ["Si", "4e", 0, 0, 0.3808]], "relaxed_in": "r²SCAN", "starting_structure": "a calculated one from the Alexandria database"}, "values": {"unscreened_plasma_energy_of_free_electrons_eV": 4.96, "polarisation_of_plasmon_and_onset": "none, as they are those of the mean ε", "lowest_plasmon_eV": 15.32, "interband_onset_eV": null, "reflectance_percent": {"450 nm": 47, "550 nm": 43, "633 nm": 35, "650 nm": 35}, "permittivity_at_633_nm": {"ε1": 5.3, "ε2": 9.5}, "dip_in_reflectance": {"wavelength_nm": 690, "reflectance_percent": 34}, "interband_ε2": {"0.5 eV": 28, "0.75 eV": 28, "1 eV": 24, "1.25 eV": 16, "1.5 eV": 8.5, "2 eV": 9.4, "3 eV": 16, "5 eV": 6.4}, "colour_CIELAB": {"L*": 70, "a*": -4, "b*": -7, "C*": 8}, "sunlight_absorbed_by_an_opaque_piece_percent": 47, "daylight_through_a_10_nm_film_percent": 33, "width_of_hyperbolic_range_eV": 0.0, "absorption_of_a_small_sphere_in_water_um2_per_um3": {"400 to 700 nm": 14, "700 to 1350 nm": 10}, "mean_interband_ε2_from_800_to_2500_nm": 21}, "ground_state": {"method": "r²SCAN", "program": "dft", "energy_above_hull_meV_per_atom": 35, "magnetic_order": "none"}, "notes_on_the_results": {"notes": ["The free electrons' plasma energy is 4.96 eV (5.0 across c and 4.9 along c). The mean ε₁ first rises through zero at 1.67 eV, but with an ε₂ of 8.0 that is too damped to count as a plasmon. The lowest zero that is sharp, or has little loss, is the plasmon at 15.32 eV.", "Up to 8 eV, the mean ε₂ of the transitions between bands has local peaks of 28 at 0.7 eV, 17 at 2.9 eV and 7.2 at 6.5 eV. It is already over 1 at 0.3 eV, the lowest energy that is looked at, so no onset is given. A clear window, in which it stays under 1 just above the plasmon, is looked for only where the plasmon lies under 5 eV.", "At 633 nm, depending on the polarisation, it reflects 34% across c and 37% along c, a contrast of 3 points.", "Between 0.5 and 5 eV, a small sphere of it in water absorbs with its most prominent peak at 1.60 eV, where its cross-section for each volume is 20 μm² per μm³ and ε is −2.2 + 7.7i for the polarisation that absorbs most. By 5 eV that cross-section has risen further, to 76. The sphere's plasmon needs ε₁ near −3.5 and a small ε₂.", "From 3.56 eV to 4.15 eV, ε₁ is negative for one polarisation and positive for another, and that is the widest of several such stretches. But to count as hyperbolic it has to be larger in size than ε₂ in both, and no such range is 0.05 eV wide. Within that stretch it comes nearest at 3.88 eV, where ε is −3.5 + 9.9i across c and 0.93 + 9.7i along c."]}, "run_times": {"this_property": ["r²SCAN single point with independent-particle optics (5 atoms, 600 k-points, 63 bands, k·p interpolation between the k-points): 41 s on 4 vCPUs (AMD EPYC)."]}}